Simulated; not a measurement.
{"formula": "CaRh3Sn2", "space_group": "P6mm", "property": "electric field gradients and quadrupole couplings", "method": {"name": "r²SCAN", "program": "dft", "known_error": "In our tests on 74 crystals, 83 quadrupole couplings of various elements lay typically 10% from the measured ones, and within 25% four times in five, though small ones can be far off."}, "notes": ["The gradients are for atoms at rest. Vzz is the tensor's principal value of largest size. A coupling is the size of eQVzz/h, for the isotope's tabulated quadrupole moment Q (Stone, IAEA, INDC(NDS)-0833, 2021).", "Spin–orbit coupling is left out, which can move the gradients at and beside Sn. In our tests it moved some heavy elements' by next to nothing, and Bi's in Bi₂Se₃ by over half."], "caution": "Some of these results are doubtful; see the notes after them.", "structure": {"cell": {"a": 5.787, "c": 4.121}, "sites": [["Ca", "1a", 0, 0, 0], ["Rh", "3c", 0.5, 0, 0.2036], ["Sn", "2b", "1/3", "2/3", 0.7011]], "relaxed_in": "r²SCAN", "starting_structure": "a calculated one from the Alexandria database"}, "values": {"sites": {"Ca": {"Vzz_1e21_V_per_m2": 5.07, "asymmetry": 0.0, "Vzz_axis": "along c", "isotope": "43Ca", "quadrupole_coupling_size_MHz": 5.0, "highest_NQR_line_MHz": 1.07}, "Rh": {"Vzz_1e21_V_per_m2": 4.72, "asymmetry": 0.66}, "Sn": {"Vzz_1e21_V_per_m2": -19.0, "asymmetry": 0.0}}}, "ground_state": {"method": "r²SCAN", "program": "dft", "energy_above_hull_meV_per_atom": 0, "magnetic_order": "none"}, "notes_on_the_results": {"notes": ["At Rh and Sn, a coarser mesh of k-points may change the gradient by up to a quarter, or by 0.04 × 10²¹ V/m² where it is small."]}, "run_times": {"this_property": ["r²SCAN single point with electric field gradients, 2 runs (6 atoms): 23 s (1,936 k-points) and 42 s (3,920 k-points) on 4 vCPUs (AMD EPYC)."]}}